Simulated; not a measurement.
{"conductor": "Ru (hcp)", "boundary": "(20-27)[1-210] symmetric tilt boundary", "disorientation_deg": 55, "series": ["The resistance of grain boundaries in Ru (hcp): symmetric tilt about [1-210]", "The resistance of the (20-27)[1-210] symmetric tilt boundary in hcp conductors"], "method": "Landauer transmission at zero bias between two semi-infinite perfect crystals, from plane-wave PAW DFT in our DFT code, in r²SCAN, PBEsol and LAK (the meta-GGA of Lebeda, Aschebrock and Kümmel), all on one structure. The junction's potential comes from a slab of 209 atoms, with about 15 Å or more of each crystal, k-points that span 38 Å or more, a Gaussian smearing of 0.1 eV and no search for lower electronic states. Each crystal's potential comes from a bulk run of its own. The plane waves fade out smoothly around 450 eV in r²SCAN, 360 eV in PBEsol and 570 eV in LAK. The conductance per area, G, is averaged over the electrons' energies at 300 K, with the atoms at rest, and is summed over 371 inequivalent k-points in r²SCAN, which the program refined. With G₁ and G₂ the perfect crystals' ballistic conductances, the specific resistance is 1/G − (1/G₁ + 1/G₂)/2, a formula that takes the arriving electrons' directions to be randomised. 1 fΩ m² is 10⁻¹⁵ Ω m². In r²SCAN, PBEsol and LAK we left out the program's second self-consistent run, at 300 K and on refined k-points.", "structure_found_by": "The clean boundary is flat, ordered and at 0 K. 4,865 trials on interatomic potentials, ranked by the learned potential PET-MAD, proposed its forms. r²SCAN relaxed the best in a periodic bicrystal, whose boundaries are about 14 Å apart, and this is the lowest that ended soundly, or the simplest that ties with it. It was then set between two perfect crystals at r²SCAN's lattice, which were held at the offset of that bicrystal's grains, and r²SCAN relaxed the 26 Å between them again, in a slab with about 7 Å or more of each.", "tests": "On 15 ordered grain boundaries in 11 conductors, 25 Å of each crystal in the slab changed the resistance by at most 0.5%. Relaxing a region about 10 Å thicker around each of those boundaries changed its resistance by at most 2%. As a second code, SIESTA with TBtrans repeated 200 of our smaller ordered boundaries in PBEsol, on the same structures and by the same formula. Of those, 95 had a guest, and 183 were drawn at random. It gave no result on 2 more. Our DFT code's whole resistance differed from SIESTA's by a median 1.3%, and by at most 20%.", "lab_check": "This method missed its lab check. As a share of what measured polycrystals show for each boundary crossed, which is itself uncertain by up to twofold, the median resistance of clean coincidence boundaries was about 90% in Al, 20% in Cu and 20% in Ni. Against less certain measurements it was about 50% in Au and 80% in Mo. Aluminium's coherent twin resisted 9 times as much as in its one measurement, in each of two programs. Earlier studies by this method missed too, as real boundaries in bulk metals resisted more than the calculated ones.", "doubts": ["Some of these results are doubtful; see the notes after them."], "results": {"r²SCAN": {"specific_resistance_fOhm_m2": 0.492, "conductance_per_fOhm_m2": 0.9433, "perfect_crystal's_ballistic_conductance_per_fOhm_m2": 1.76, "percent_of_channels_reflected": 46.4, "program's_estimate_of_the_k_sum's_error_in_the_conductance_percent": 1.0}, "PBEsol": {"specific_resistance_fOhm_m2": 0.494, "conductance_per_fOhm_m2": 0.9381, "perfect_crystal's_ballistic_conductance_per_fOhm_m2": 1.75, "percent_of_channels_reflected": 46.3, "program's_estimate_of_the_k_sum's_error_in_the_conductance_percent": 1.0}, "LAK": {"specific_resistance_fOhm_m2": 0.494, "conductance_per_fOhm_m2": 0.9433, "perfect_crystal's_ballistic_conductance_per_fOhm_m2": 1.77, "percent_of_channels_reflected": 46.6, "program's_estimate_of_the_k_sum's_error_in_the_conductance_percent": 1.0}}, "range_across_methods_as_percent_of_their_mean": 0.5, "resistivity_that_one_such_boundary_across_a_line_every_10_nm_would_add_uOhm_cm": {"r²SCAN": 4.92, "PBEsol": 4.94, "LAK": 4.94}, "copper_calculated_likewise": {"boundary": "Σ5 (210)[001] symmetric tilt boundary", "specific_resistance_fOhm_m2": {"r²SCAN": 0.142, "PBEsol": 0.14, "LAK": 0.146}, "this_boundary's_over_that": {"r²SCAN": 3.5, "PBEsol": 3.5, "LAK": 3.4}}, "the_boundary": {"about": "In r²SCAN, for the clean boundary in the periodic bicrystal. A bond joins atoms within 3.24 Å. An atom is disturbed if its neighbours lie, as a root mean square, over a tenth of the shortest bond from their places in either grain.", "lattice_constants_A": [2.704, 2.704, 4.262], "energy_J_m2": 1.654, "excess_volume_A3_per_A2": 0.18, "repeat's_area_A2": 50.0, "the_boundary's_plane_is": "no mirror or glide plane", "disturbed_atoms_per_nm2": 30.0, "net_bonds_missing_per_nm2": 8.0, "shortest_distances_A": {"bicrystal": {"Ru–Ru": 2.49}, "bulk": {"Ru–Ru": 2.64}}}, "its_electrons": {"method": "r²SCAN", "percent_reflected_at_0.15_eV_below_the_Fermi_level_at_it_and_0.15_eV_above": [46, 46, 46], "least_and_most_Bader_charge_e": {"between_the_crystals": {"Ru": [-0.04, 0.02]}, "in_the_lower_crystal": {"Ru": 0.0}}}, "structure": {"repeat_in_the_plane_A": [[2.7041, 0.0, 0.0], [-1.3521, 18.4768, 0.0]], "lower_crystal": {"fills_the_heights_below_A": 1.383, "vectors_A": [[-2.7041, 0.0, 0.0], [1.3521, -18.4768, 0.0], [1.3521, -8.1996, 0.5402]], "atoms_A": [["Ru", -0.676, 10.112, 4.85], ["Ru", 0.676, 9.822, 7.101]]}, "atoms_between_A": [["Ru", 0.676, 3.872, 1.612], ["Ru", 0.676, 17.904, 1.698], ["Ru", 0.676, 14.144, 2.156], ["Ru", -0.676, 9.696, 2.25], ["Ru", 2.028, 5.94, 2.7], ["Ru", 0.676, 1.498, 2.786], ["Ru", -0.676, 16.225, 3.227], ["Ru", 0.676, 11.779, 3.315], ["Ru", 0.676, 8.023, 3.773], ["Ru", 2.028, 3.577, 3.87], ["Ru", 0.676, 18.303, 4.312], ["Ru", -0.676, 13.863, 4.39], ["Ru", -0.676, 10.102, 4.842], ["Ru", 0.676, 5.66, 4.936], ["Ru", 0.676, 1.909, 5.389], ["Ru", 0.676, 15.943, 5.474], ["Ru", 0.676, 12.177, 5.917], ["Ru", 2.028, 7.728, 6.036], ["Ru", 2.028, 3.98, 6.479], ["Ru", -0.676, 18.027, 6.555], ["Ru", -0.676, 14.26, 6.993], ["Ru", 0.676, 9.792, 7.112], ["Ru", 0.676, 6.043, 7.559], ["Ru", 2.028, 1.622, 7.666], ["Ru", -0.676, 11.876, 8.149], ["Ru", 0.676, 16.35, 8.076], ["Ru", 2.028, 8.103, 8.665], ["Ru", 0.676, 3.679, 8.724], ["Ru", 0.676, 13.971, 9.244], ["Ru", -0.676, 18.436, 9.177], ["Ru", 0.676, 10.183, 9.709], ["Ru", 2.028, 5.75, 9.82], ["Ru", -0.676, 16.05, 10.287], ["Ru", 2.028, 2.061, 10.333], ["Ru", -0.676, 12.267, 10.732], ["Ru", 0.676, 7.835, 10.919], ["Ru", 0.676, 4.157, 11.342], ["Ru", 0.676, 18.197, 11.43], ["Ru", 0.676, 14.374, 11.853], ["Ru", -0.676, 9.825, 11.915], ["Ru", 2.028, 6.161, 12.481], ["Ru", 0.676, 1.816, 12.659], ["Ru", -0.676, 16.496, 12.834], ["Ru", 0.676, 11.963, 12.926], ["Ru", 0.676, 8.054, 13.856], ["Ru", 0.676, 4.416, 13.934], ["Ru", 2.028, -0.008, 14.025], ["Ru", -0.676, 13.96, 14.091], ["Ru", -0.676, 10.251, 14.391], ["Ru", 2.028, 2.422, 14.982], ["Ru", 2.028, 6.206, 15.253], ["Ru", -0.676, 16.475, 15.32], ["Ru", 0.676, 12.09, 15.46], ["Ru", 0.676, 0.454, 16.243], ["Ru", 0.676, 14.547, 16.304], ["Ru", 2.028, 8.632, 16.393], ["Ru", 0.676, 4.183, 16.542], ["Ru", 0.676, 16.935, 17.449], ["Ru", -0.676, 12.603, 17.508], ["Ru", 0.676, 6.638, 17.566], ["Ru", 2.028, 2.187, 17.679], ["Ru", 0.676, 10.402, 17.993], ["Ru", -0.676, 14.913, 18.564], ["Ru", 2.028, 4.581, 18.783], ["Ru", 0.676, 0.169, 18.878], ["Ru", 2.028, 8.329, 19.121], ["Ru", 0.676, 12.811, 19.649], ["Ru", 0.676, 2.54, 19.946], ["Ru", 0.676, 16.583, 20.008], ["Ru", 0.676, 6.282, 20.287], ["Ru", -0.676, 10.66, 20.384], ["Ru", 2.028, 0.479, 21.104], ["Ru", -0.676, 14.49, 21.09], ["Ru", 2.028, 4.224, 21.434], ["Ru", 0.676, 8.622, 21.469], ["Ru", 0.676, 12.335, 22.106], ["Ru", -0.676, 16.874, 22.227], ["Ru", 0.676, 2.167, 22.583], ["Ru", 2.028, 6.57, 22.584], ["Ru", -0.676, 10.281, 23.069], ["Ru", 0.676, 14.766, 23.286], ["Ru", 2.028, 0.086, 23.707], ["Ru", 0.676, 4.519, 23.723], ["Ru", 0.676, 8.228, 24.155], ["Ru", -0.676, 12.67, 24.325], ["Ru", -0.676, 16.465, 24.797], ["Ru", 2.028, 2.442, 24.83], ["Ru", 2.028, 6.174, 25.245], ["Ru", 0.676, 10.589, 25.348], ["Ru", 0.676, 14.36, 25.853], ["Ru", 0.676, 0.353, 25.931], ["Ru", 0.676, 4.102, 26.349], ["Ru", 2.028, 8.522, 26.423], ["Ru", -0.676, 12.268, 26.902], ["Ru", 0.676, 16.738, 27.011], ["Ru", 2.028, 2.028, 27.444], ["Ru", 0.676, 6.462, 27.519]], "upper_crystal": {"fills_the_heights_above_A": 27.762, "vectors_A": [[2.7041, 0.0, 0.0], [-1.3521, 18.4768, 0.0], [-1.3521, 8.1996, 0.5402]], "atoms_A": [["Ru", 2.028, 8.364, 19.343], ["Ru", 0.676, 8.655, 21.594]]}}, "notes_on_the_results": {"doubts": ["Few or none of the search's random starts led straight to this form, so a lower one may well exist.", "In the transmission's longer slab r²SCAN leaves a force of 0.15 eV/Å on a relaxed atom."]}, "run_times": ["r²SCAN relaxation between two leads, in our DFT code (149 atoms): 21 s on one H200.", "r²SCAN transmission in our DFT code (209 atoms): 2,501 s on 32 vCPUs (AMD EPYC).", "PBEsol transmission in our DFT code (209 atoms): 4,669 s on 32 vCPUs (Intel Xeon).", "LAK transmission in our DFT code, in which at least one calculation stopped for want of memory (209 atoms): 434 s on 32 vCPUs (AMD EPYC).", "LAK transmission in our DFT code (209 atoms): 263 s on one H100."]}